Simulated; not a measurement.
{"formula": "LaPdBi", "space_group": "F-43m", "property": "formation and cohesive energy", "units": {"formation energy": "eV per atom", "cohesive energy": "eV per atom"}, "notes": ["These energies are for 0 K, without zero-point motion, and without spin–orbit coupling unless their method names it.", "The starting structure is a calculated one from the Materials Project, with 3 atoms in the primitive cell.", "A method without structure_from relaxed the crystal itself. Its time sums all of its runs on this crystal, with any search of magnetic orders. A method with structure_from starts from that ground state, whose runs its time leaves out, and so does one with relaxed_again_from, which then relaxes the crystal by its own method. Runs on elements and free atoms, which many crystals share, are mostly left out too. Machines differ, so like runs' times can differ severalfold. K-points are counted before symmetry."], "calculated": {"the local density approximation": [{"method": "LDA", "program": "our DFT code", "notes": ["Its PAW files were made for PBE, and in tests two programs' LDA formation energies typically differed by 0.01 eV per atom, and by 0.02 in oxides."], "values": {"formation energy": -1.003}, "vCPU_hours": 0.071, "longest_run": "Our DFT code, LDA single point with band energies (3 atoms, 7×7×7 k-mesh, bands at 69 k-points): 15 s on 4 vCPUs (Intel Xeon)"}], "GGAs": [{"method": "AM05", "program": "VASP 6.6.1", "values": {"formation energy": -0.972}}, {"method": "BLYP", "program": "our DFT code", "values": {"formation energy": -1.022}, "vCPU_hours": 0.12, "longest_run": "Our DFT code, BLYP relaxation (3 atoms, 13×13×13 k-mesh, 3 steps): 23 s on 4 vCPUs (AMD EPYC)", "notes_on_the_results": {"notes": ["Its formation energy is from double hcp La (space group P6_3/mmc), fcc Pd (space group Fm-3m, ferromagnetic in BLYP, unlike the real metal) and rhombohedral Bi (space group R-3m)."]}}, {"method": "PBE", "program": "our DFT code", "values": {"formation energy": -0.989}, "vCPU_hours": 0.057, "longest_run": "Our DFT code, PBE single point (3 atoms, 8×8×8 k-mesh): 12 s on 4 vCPUs (Intel Xeon)"}, {"method": "PBEsol", "program": "our DFT code", "values": {"formation energy": -0.992}, "vCPU_hours": 0.069, "longest_run": "Our DFT code, PBEsol single point with band energies (3 atoms, 7×7×7 k-mesh, bands at 69 k-points): 18 s on 4 vCPUs (AMD EPYC)"}, {"method": "revPBE", "program": "our DFT code", "values": {"formation energy": -0.983}, "vCPU_hours": 0.081, "longest_run": "Our DFT code, revPBE single point (3 atoms, 8×8×8 k-mesh): 17 s on 4 vCPUs (AMD EPYC)", "notes_on_the_results": {"notes": ["Its formation energy is from double hcp La (space group P6_3/mmc), fcc Pd (space group Fm-3m, ferromagnetic in revPBE, unlike the real metal) and rhombohedral Bi (space group R-3m)."]}}, {"method": "RPBE", "program": "our DFT code", "values": {"formation energy": -0.98}, "vCPU_hours": 0.1, "longest_run": "Our DFT code, RPBE single point with band energies (3 atoms, 7×7×7 k-mesh, bands at 68 k-points): 17 s on 4 vCPUs (AMD EPYC)", "notes_on_the_results": {"notes": ["Its formation energy is from double hcp La (space group P6_3/mmc), fcc Pd (space group Fm-3m, ferromagnetic in RPBE, unlike the real metal) and rhombohedral Bi (space group R-3m)."]}}], "GGAs with dispersion forces": [{"method": "BEEF-vdW", "program": "VASP 6.6.1", "values": {"formation energy": -0.948}, "notes_on_the_results": {"notes": ["Its formation energy is from double hcp La (space group P6_3/mmc), fcc Pd (space group Fm-3m, ferromagnetic in BEEF-vdW, unlike the real metal) and rhombohedral Bi (space group R-3m)."]}}, {"method": "optB86b-vdW", "program": "VASP 6.6.1", "values": {"formation energy": -0.979}, "notes_on_the_results": {"notes": ["Its formation energy is from double hcp La (space group P6_3/mmc), fcc Pd (space group Fm-3m, ferromagnetic in optB86b-vdW, unlike the real metal) and rhombohedral Bi (space group R-3m)."]}}, {"method": "optB88-vdW", "program": "VASP 6.6.1", "values": {"formation energy": -1.0}, "notes_on_the_results": {"notes": ["Its formation energy is from double hcp La (space group P6_3/mmc), fcc Pd (space group Fm-3m, ferromagnetic in optB88-vdW, unlike the real metal) and rhombohedral Bi (space group R-3m)."]}}, {"method": "PBE+D3", "program": "our DFT code", "values": {"formation energy": -0.966}, "vCPU_hours": 0.076, "longest_run": "Our DFT code, PBE+D3 single point (3 atoms, 8×8×8 k-mesh): 13 s on 4 vCPUs (AMD EPYC)"}, {"method": "rev-vdW-DF2", "program": "VASP 6.6.1", "values": {"formation energy": -0.981}, "notes_on_the_results": {"notes": ["Its formation energy is from double hcp La (space group P6_3/mmc), fcc Pd (space group Fm-3m, ferromagnetic in rev-vdW-DF2, unlike the real metal) and rhombohedral Bi (space group R-3m)."]}}, {"method": "revPBE+D3", "program": "our DFT code", "values": {"formation energy": -0.927}, "vCPU_hours": 0.072, "longest_run": "Our DFT code, revPBE+D3 single point (3 atoms, 8×8×8 k-mesh): 12 s on 4 vCPUs (AMD EPYC)"}, {"method": "rVV10", "program": "VASP 6.6.1", "values": {"formation energy": -0.949}, "notes_on_the_results": {"notes": ["Its formation energy is from double hcp La (space group P6_3/mmc), fcc Pd (space group Fm-3m, ferromagnetic in rVV10, unlike the real metal) and rhombohedral Bi (space group R-3m)."]}}, {"method": "vdW-DF-cx", "program": "VASP 6.6.1", "values": {"formation energy": -0.974}}, {"method": "vdW-DF2", "program": "VASP 6.6.1", "values": {"formation energy": -0.972}, "notes_on_the_results": {"notes": ["Its formation energy is from double hcp La (space group P6_3/mmc), fcc Pd (space group Fm-3m, ferromagnetic in vdW-DF2, unlike the real metal) and rhombohedral Bi (space group R-3m)."]}}, {"method": "vdW-DF3-opt2", "program": "VASP 6.6.1", "values": {"formation energy": -0.982}, "notes_on_the_results": {"notes": ["Its formation energy is from double hcp La (space group P6_3/mmc), fcc Pd (space group Fm-3m, ferromagnetic in vdW-DF3-opt2, unlike the real metal) and rhombohedral Bi (space group R-3m)."]}}], "meta-GGAs": [{"method": "LAK", "program": "VASP 6.6.1", "values": {"formation energy": -0.975}, "notes_on_the_results": {"notes": ["Its formation energy is from double hcp La (space group P6_3/mmc, antiferromagnetic in LAK, unlike the real metal), fcc Pd (space group Fm-3m, ferromagnetic in LAK, unlike the real metal) and rhombohedral Bi (space group R-3m)."]}}, {"method": "MS2", "program": "VASP 6.6.1", "values": {"formation energy": -1.013}, "notes_on_the_results": {"notes": ["Its formation energy is from double hcp La (space group P6_3/mmc), fcc Pd (space group Fm-3m, ferromagnetic in MS2, unlike the real metal) and rhombohedral Bi (space group R-3m)."]}}, {"method": "revTPSS", "program": "VASP 6.6.1", "notes": ["In our tests this functional took one or more elements, which it isn't run on, to energies that seem too low by over 0.1 eV per atom. A compound could do the same."], "values": {"formation energy": -0.95}, "notes_on_the_results": {"notes": ["Its formation energy is from double hcp La (space group P6_3/mmc), fcc Pd (space group Fm-3m, ferromagnetic in revTPSS, unlike the real metal) and rhombohedral Bi (space group R-3m)."]}}, {"method": "r²SCAN", "program": "our DFT code", "values": {"formation energy": -1.103, "cohesive energy": 4.54}, "vCPU_hours": 0.077, "longest_run": "Our DFT code, r²SCAN single point (3 atoms, 8×8×8 k-mesh): 19 s on 4 vCPUs (AMD EPYC)", "notes_on_the_results": {"notes": ["Its formation energy is from double hcp La (space group P6_3/mmc), fcc Pd (space group Fm-3m, ferromagnetic in r²SCAN, unlike the real metal; the moments lower it by about 10 meV per atom) and rhombohedral Bi (space group R-3m)."]}}, {"method": "r²SCAN", "program": "VASP 6.6.1", "values": {"formation energy": -1.102, "cohesive energy": 4.53}, "notes_on_the_results": {"notes": ["Its formation energy is from double hcp La (space group P6_3/mmc), fcc Pd (space group Fm-3m, ferromagnetic in r²SCAN, unlike the real metal; the moments lower it by about 10 meV per atom) and rhombohedral Bi (space group R-3m)."]}}, {"method": "r²SCAN+D3", "program": "our DFT code", "values": {"formation energy": -1.098}, "vCPU_hours": 0.064, "longest_run": "Our DFT code, r²SCAN+D3 single point (3 atoms, 8×8×8 k-mesh): 14 s on 4 vCPUs (AMD EPYC)", "notes_on_the_results": {"notes": ["Its formation energy is from double hcp La (space group P6_3/mmc), fcc Pd (space group Fm-3m, ferromagnetic in r²SCAN+D3, unlike the real metal; the moments lower it by about 10 meV per atom) and rhombohedral Bi (space group R-3m)."]}}, {"method": "r²SCAN+D4", "program": "our DFT code", "values": {"formation energy": -1.1}, "vCPU_hours": 0.094, "longest_run": "Our DFT code, r²SCAN+D4 single point with band energies (3 atoms, 7×7×7 k-mesh, bands at 69 k-points): 20 s on 4 vCPUs (Intel Xeon)", "notes_on_the_results": {"notes": ["Its formation energy is from double hcp La (space group P6_3/mmc), fcc Pd (space group Fm-3m, ferromagnetic in r²SCAN+D4, unlike the real metal; the moments lower it by about 10 meV per atom) and rhombohedral Bi (space group R-3m)."]}}, {"method": "r²SCAN+rVV10", "program": "our DFT code", "values": {"formation energy": -1.094, "cohesive energy": 4.83}, "vCPU_hours": 0.053, "longest_run": "Our DFT code, r²SCAN+rVV10 single point (3 atoms, 5×5×5 k-mesh, spin-polarised): 8 s on 4 vCPUs (AMD EPYC)", "notes_on_the_results": {"notes": ["Its formation energy is from double hcp La (space group P6_3/mmc), fcc Pd (space group Fm-3m, ferromagnetic in r²SCAN+rVV10, unlike the real metal; the moments lower it by about 10 meV per atom) and rhombohedral Bi (space group R-3m)."]}}, {"method": "SCAN", "program": "VASP 6.6.1", "values": {"formation energy": -1.141}, "notes_on_the_results": {"notes": ["Its formation energy is from double hcp La (space group P6_3/mmc), fcc Pd (space group Fm-3m, ferromagnetic in SCAN, unlike the real metal) and rhombohedral Bi (space group R-3m)."]}}, {"method": "r²SCAN+rVV10, corrected for spin–orbit coupling", "program": "our DFT code", "structure_from": "r²SCAN+rVV10", "spin_orbit_shift_from": {"formation energy": "r²SCAN+rVV10+SOC in our DFT code"}, "values": {"formation energy": -1.068}, "vCPU_hours": 0.048, "longest_run": "Our DFT code, r²SCAN+rVV10+SOC single point with band energies (3 atoms, 5×5×5 k-mesh, with a search for the band edges over many further k-points): 9 s on 16 vCPUs (AMD EPYC)", "notes_on_the_results": {"notes": ["Its formation energy is from double hcp La (space group P6_3/mmc), fcc Pd (space group Fm-3m, ferromagnetic in r²SCAN+rVV10, unlike the real metal; the moments lower it by about 10 meV per atom) and rhombohedral Bi (space group R-3m)."]}}, {"method": "r²SCAN, corrected for spin–orbit coupling", "program": "our DFT code", "structure_from": "r²SCAN", "spin_orbit_shift_from": {"formation energy": "r²SCAN+SOC in our DFT code"}, "values": {"formation energy": -1.074}, "vCPU_hours": 0.032, "longest_run": "Our DFT code, r²SCAN+SOC single point with band energies (3 atoms, 5×5×5 k-mesh, with a search for the band edges over many further k-points): 15 s on 4 vCPUs (AMD EPYC)", "notes_on_the_results": {"notes": ["Its formation energy is from double hcp La (space group P6_3/mmc), fcc Pd (space group Fm-3m, ferromagnetic in r²SCAN, unlike the real metal; the moments lower it by about 10 meV per atom) and rhombohedral Bi (space group R-3m)."]}}], "hybrid functionals": [{"method": "B3LYP", "program": "our DFT code", "values": {"formation energy": -1.237}, "vCPU_hours": 0.53, "longest_run": "Our DFT code, B3LYP single point with band energies (3 atoms, 6×6×6 k-mesh, bands at 1 k-point): 30 s on 16 vCPUs (AMD EPYC)", "notes_on_the_results": {"notes": ["Its formation energy is from double hcp La (space group P6_3/mmc), fcc Pd (space group Fm-3m, ferromagnetic in the lowest state that our search found in B3LYP, unlike the real metal) and rhombohedral Bi (space group R-3m)."]}}, {"method": "HSE06", "program": "our DFT code", "values": {"formation energy": -1.219}, "vCPU_hours": 0.44, "longest_run": "Our DFT code, HSE06 single point (3 atoms, 5×5×5 k-mesh, spin-polarised): 34 s on 16 vCPUs (AMD EPYC)", "notes_on_the_results": {"notes": ["Its formation energy is from double hcp La (space group P6_3/mmc), fcc Pd (space group Fm-3m, ferromagnetic in the lowest state that our search found in HSE06, unlike the real metal; the moments lower it by about 50 meV per atom) and rhombohedral Bi (space group R-3m)."]}}, {"method": "HSE06+D3", "program": "our DFT code", "values": {"formation energy": -1.226}, "vCPU_hours": 0.4, "longest_run": "Our DFT code, HSE06+D3 single point (3 atoms, 5×5×5 k-mesh, spin-polarised): 21 s on 16 vCPUs (AMD EPYC)", "notes_on_the_results": {"notes": ["Its formation energy is from double hcp La (space group P6_3/mmc), fcc Pd (space group Fm-3m, ferromagnetic in the lowest state that our search found in HSE06+D3, unlike the real metal; the moments lower it by about 50 meV per atom) and rhombohedral Bi (space group R-3m)."]}}, {"method": "HSEsol", "program": "our DFT code", "values": {"formation energy": -1.228}, "vCPU_hours": 0.65, "longest_run": "Our DFT code, HSEsol single point (3 atoms, 5×5×5 k-mesh, spin-polarised): 37 s on 16 vCPUs (AMD EPYC)", "notes_on_the_results": {"notes": ["Its formation energy is from double hcp La (space group P6_3/mmc), fcc Pd (space group Fm-3m, ferromagnetic in the lowest state that our search found in HSEsol, unlike the real metal) and rhombohedral Bi (space group R-3m)."]}}, {"method": "PBE0", "program": "our DFT code", "values": {"formation energy": -1.264}, "vCPU_hours": 0.45, "longest_run": "Our DFT code, r²SCAN single point (3 atoms, 8×8×8 k-mesh): 19 s on 4 vCPUs (AMD EPYC)", "notes_on_the_results": {"notes": ["Its formation energy is from double hcp La (space group P6_3/mmc), fcc Pd (space group Fm-3m, ferromagnetic in the lowest state that our search found in PBE0, unlike the real metal) and rhombohedral Bi (space group R-3m)."]}}, {"method": "r²SCAN0", "program": "our DFT code", "values": {"formation energy": -1.345}, "vCPU_hours": 0.49, "longest_run": "Our DFT code, r²SCAN0 single point (3 atoms, 5×5×5 k-mesh, spin-polarised): 24 s on 16 vCPUs (AMD EPYC)", "notes_on_the_results": {"notes": ["Its formation energy is from double hcp La (space group P6_3/mmc), fcc Pd (space group Fm-3m, ferromagnetic in the lowest state that our search found in r²SCAN0, unlike the real metal) and rhombohedral Bi (space group R-3m)."]}}, {"method": "r²SCANh", "program": "our DFT code", "values": {"formation energy": -1.202}, "vCPU_hours": 0.52, "longest_run": "Our DFT code, r²SCANh single point (3 atoms, 5×5×5 k-mesh, spin-polarised): 28 s on 16 vCPUs (AMD EPYC)", "notes_on_the_results": {"notes": ["Its formation energy is from double hcp La (space group P6_3/mmc), fcc Pd (space group Fm-3m, ferromagnetic in the lowest state that our search found in r²SCANh, unlike the real metal) and rhombohedral Bi (space group R-3m)."]}}, {"method": "HSE06, corrected for spin–orbit coupling", "program": "our DFT code", "structure_from": "HSE06", "spin_orbit_shift_from": {"formation energy": "r²SCAN+SOC in our DFT code"}, "values": {"formation energy": -1.19}, "vCPU_hours": 0.97, "longest_run": "Our DFT code, HSE06+SOC single point with band energies (3 atoms, 6×6×6 k-mesh, bands at 2 k-points): 2.0 min on 16 vCPUs (AMD EPYC)", "notes_on_the_results": {"notes": ["Its formation energy is from double hcp La (space group P6_3/mmc), fcc Pd (space group Fm-3m, ferromagnetic in the lowest state that our search found in HSE06, unlike the real metal; the moments lower it by about 50 meV per atom) and rhombohedral Bi (space group R-3m)."]}}]}, "without_a_value": [{"methods": ["OFR2 in VASP"], "why": "Our set-up doesn't run it."}]}